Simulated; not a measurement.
{"formula": "AuInS2", "space_group": "P6_3/mmc", "property": "Mössbauer parameters", "of": {"nucleus": "197Au"}, "method": {"name": "r²SCAN", "program": "dft", "known_error": "Those of linear gold(I) were 11 to 38% too small, and those of square-planar gold(III) up to 1.9 mm/s off, most of all where the measured one is near zero."}, "notes": ["Spin–orbit coupling is left out, which can move the gradients at and beside Au and In. In our tests it moved some heavy elements' by next to nothing, and Bi's in Bi₂Se₃ by over half.", "The remaining notes are on the crystal's structure and ground state.", "The gap in r²SCAN is typically 20 to 30% too narrow, by our tests."], "structure": {"cell": {"a": 3.882, "c": 14.609}, "sites": [["Au", "2c", "1/3", "2/3", 0.25], ["In", "2a", 0, 0, 0], ["S", "4f", "1/3", "2/3", 0.0937]], "relaxed_in": "r²SCAN", "starting_structure": "a calculated one, made by putting other elements into a structure from the Materials Project or the Crystallography Open Database and relaxing it with the learned potential PET-OMat"}, "values": {"sites": {"Au": {"isomer_shift_mm_per_s": null, "quadrupole_splitting_mm_per_s": -5.29, "Vzz_1e21_V_per_m2": -49.9, "asymmetry": 0, "Vzz_axis": "along c (towards a neighbouring S)"}}}, "ground_state": {"method": "r²SCAN", "program": "dft", "energy_above_hull_meV_per_atom": 0, "magnetic_order": "none"}, "notes_on_the_results": {"notes": ["The parameters are for atoms at rest. Velocities are for the γ ray of 77.3 keV. The splitting has the sign of eQVzz, for the ground level's tabulated quadrupole moment Q of +547 mb (Stone, IAEA, INDC(NDS)-0833, 2021).", "At Au the isomer shift comes out as +1.85 mm/s.", "By Löwdin's projections in the DFT code, Au's d orbitals hold 9.69 electrons, and dxy + dx²−y² − (dxz + dyz)/2 − dz² is +0.26, with z along the axis of Vzz. These counts move charge from anions to cations, so they compare only between sites with like neighbours, and to about 0.03 electron. A positive imbalance makes Vzz more positive, but uneven p orbitals, which aren't counted, often outweigh it.", "The isomer shift is against a source in Pt, from the density at the nucleus by a straight line that is fitted to the measured shifts of 12 sites. It misses those by nearly a fifth of their range, so the shift isn't given as a value."]}, "run_times": {"this_property": ["r²SCAN single point with electric field gradients (8 atoms, 300 k-points): 22 s on 4 vCPUs (Intel Xeon).", "r²SCAN single point (8 atoms, 300 k-points): 8 s on 4 vCPUs (AMD EPYC).", "Together these used 2.0 vCPU-minutes."]}}